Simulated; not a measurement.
{"title": "Selective deposition: binding and first reactions of MoCl₅ [molybdenum pentachloride] on bare NiSi(010), in the setting Pnma, whose b is the shortest axis", "notation": "A star marks what is bound to the surface.", "series": [{"series": "Selective deposition: MoCl₅ [molybdenum pentachloride] on each surface", "what_changes": "the surface"}, {"series": "Selective deposition: each precursor on bare NiSi(010), in the setting Pnma, whose b is the shortest axis", "what_changes": "the precursor"}], "method": {"slab": "The slab was cut from the bulk crystal, with 5 atomic layers. The lowest 2 are held at the bulk's places. For this record DFT relaxed all but the 32 held atoms of the slab's 80 (Ni₄₀Si₄₀), in a periodic cell of 10.18 by 11.09 Å at 90° (1.13 nm²) that is 25 Å high.", "dft": "Plane-wave PAW DFT, with a cutoff of 510 eV (around which the plane waves fade out), a 3×3 mesh of k-points shifted from Γ by 0.5 and 0.5 of a step, Gaussian smearing of 0.2 eV and a dipole correction. Each gas is one molecule in a box, at the same cutoff. Structures were converged on r²SCAN+rVV10's own forces, to 0.03 eV/Å unless a doubt says otherwise, by our optimiser, in which a learned potential only chooses the next point. Each energy is then a single point with a search for lower electronic states, magnetic ones included. The values in optB88-vdW, rev-vdW-DF2 and RPBE are such single points on r²SCAN+rVV10's structures, and not those methods' own minima or saddles. RPBE has no dispersion term, so can put a state that dispersion binds, as it does a large adsorbed molecule, far too high.", "search_for_poses": "Poses of the whole molecule were proposed by the learned potential PET-MAD-S 1.6.0 and another learned potential, from 208 starts and by brief heating. DFT relaxed 6 of the lowest. The bound state is the lowest that stayed whole, of those and of the reactions' own starts, and a lower one may exist.", "search_for_reactions": "The sorts of reaction were chosen by rule, from the molecule's groups and the face's sites. Each was searched with the potential PET-MAD (PET-MAD-S 1.6, learned from r²SCAN without spin), with D3(BJ) added, from many docked starts at a few sites of each kind and from the lowest poses, by climbing from half-made bonds and by driving them. DFT followed the likeliest paths of the likeliest sorts, going by their tops and by how firmly their products are held. A product is its own path's, and a lower one may lie at another site. No barrier was searched for between the gas, the bound state and a path's own start. A lower path, or another reaction altogether, may exist.", "warnings": "The optimiser's points go through the program's interface for dynamics, which can warn of a trajectory's energy whenever the search jumps to an unrelated structure. A real change of electronic state at a given structure shows against its single point, and is then listed as a doubt.", "states": "All of these are r²SCAN+rVV10's, unless a key names another method. An atom's number is its place in the cell, and a bonded neighbour is any atom within about 1.3 times the sum of the covalent radii, which at a saddle can be a mere contact. Energies count from the surface before the step, with any arriving gas far away. An imaginary wavenumber is from DFT's curvature along a direction that the optimiser's model gave, so its size is a lower limit. Atoms' moments are Hirshfeld's. Where a molecule has no bound empty level, its LUMO is a state of its box. The dipole is the whole cell's, and is positive where its positive end is on top. Positions are those of the molecule and the atoms that hold it, with the vacuum along +z."}, "known_errors": ["This method's transition states missed our check against measurements: r²SCAN+rVV10 put 18 of 19, mostly of small molecules on silicon and metals, lower against the gas than experiments do, and was off by 0.38 eV on average (76% of their mean size, or 3.7 decades in a rate at 250 °C), and rev-vdW-DF2 by 0.30 eV (59%). A second check judged r²SCAN+rVV10's mean errors by pass marks that we fixed beforehand. Its measurements are mostly of small molecules, and its desorptions mostly of weakly bound ones, near 200 K. The 55 free-energy barriers to desorption from metals were 22% off, mostly too high, which passes, but is no better than guessing one value for all (rev-vdW-DF2 was 30% off, mostly too low, and misses). Without Au and Ag r²SCAN+rVV10's error is 32%, which would miss. The 31 on bare oxides and graphite were 18% off, which passes (rev-vdW-DF2 was 29% off, and misses). The 20 prefactors of desorption were 1.5 decades off, mostly too high, which only just passes, but is no better than guessing one value for all. The 16 free-energy barriers to a first reaction on metals were 26% off, mostly too low, which misses (rev-vdW-DF2 was 26% off, mostly too low, and misses). The 14 free-energy barriers to a layer's decomposition on metals were 51% off, mostly too high, which misses, and is no better than guessing one value for all (rev-vdW-DF2 was 50% off, and misses). The worst was four times too high, in a perfect layer that left its fragments no free site, and 3 more layers gave no value. The 10 chances that a precursor reacts at a collision were 4.2 decades off, too high in 8, which misses, and is no better than guessing one value for all (rev-vdW-DF2 was 4.0 decades off, too high in 8, and misses). About half of those references are our estimates from the dose that saturates a face, whereas the calculation is for its best site. The 12 chances that H₂ or CH₄ reacts at a collision with a metal were 1.6 decades off, too high in 12, which passes (rev-vdW-DF2 was 1.0 decades off, too high in 10, and passes). The 43 full layers' densities were 27% off, which misses. On metals the outcome was right for 42 of 43 molecules that react on heating, and 18 of 27 that leave whole, which misses. Another 5 of its slowest cases hadn't ended. No rate was checked for a precursor of Mo, Ru or Hf, on a native oxide, or for any precursor on a layer.", "In r²SCAN+rVV10, 39 bound states moved by 0.02 eV on average (1% of the binding), and by 0.2 eV at most. The tops of 34 fastest reactions moved by 0.11 eV (11% of the barrier): four were lower by 0.1 to 0.5 eV, and three were higher, the worst by 0.8 and 1.2 eV. Once a slower reaction's top fell by 0.5 eV, which made it the fastest. Both searches share their potentials and their rules for sites, so they can miss the same path.", "Outside the rates, energies are electronic ones, extrapolated to no smearing, with no zero-point, thermal or entropy terms and no spin–orbit coupling. They hold for this slab and coverage, and the slab's size wasn't varied for this case.", "The face is one ideal slab, without steps, defects or impurities other than any that its description names, and it carries one such molecule in each cell.", "These are calculated steps on ideal slabs, and no forecast of whether or where a film grows, even where the methods agree. A rule that we built on such steps called 22 of 50 published cases of selective deposition rightly (44%), where always saying “no selectivity” gets 25.", "The NiSi(010) slab isn't in its lowest form. The values here count from the slab as it was prepared, unless they say otherwise. We didn't test whether a state has taken a lower form."], "binding": {"value": {"quantity": "adsorption energy, which is negative where it binds. With its sign turned it's the barrier to desorption, if none lies in the way of adsorption", "eV": {"r²SCAN+rVV10": -4.58, "optB88-vdW": -3.85, "rev-vdW-DF2": -3.83, "RPBE": -2.16}, "agreement": "The slab's 3 methods with dispersion agree on the sign, and span 0.75 eV, or 16% of r²SCAN+rVV10's value. RPBE, without dispersion, has the same sign as r²SCAN+rVV10."}, "relaxed_poses_above_the_lowest_in_r²SCAN+rVV10_eV": "0.00 (it reacted), 0.18, 0.18, 0.40, 0.44, 0.44. These are the relaxations' own energies, before any search for a lower magnetic state.", "held_by": "1 bond between its Mo and the face's Si, 2 bonds between its Cl and the face's Si and 3 bonds between its Cl and the face's Ni", "shortest_distances_Å": {"its Mo to the face's Si": 2.54, "its Cl to the face's Si": 2.21, "its Cl to the face's Ni": 2.26}, "its_most_stretched_bond": "Mo–Cl, by 19%", "states": {"the surface alone": {"bonded_neighbours_Å": {"Si73": "Ni71 2.22, Ni65 2.34, Ni53 2.36, Ni49 2.36, Si61 2.46", "Si79": "Ni68 2.22, Ni72 2.34, Ni49 2.36, Ni55 2.36, Si58 2.46"}, "bader_charges_e": {"Si73": 0.28, "Si79": 0.28}, "work_function_eV": 4.78, "dipole_e_Å": 0.1}, "the free molecule": {"bonded_neighbours_Å": {"Mo81": "Cl86 2.22, Cl85 2.24, Cl82 2.24, Cl84 2.31, Cl83 2.31", "Cl85": "Mo81 2.24"}, "bader_charges_e": {"Mo81": 2.08, "Cl85": -0.39}, "moments_muB": {"molecule": 1.0, "Mo81": 0.79}, "homo_lumo_gap_eV": {"r²SCAN+rVV10": 0.49}}, "the bound molecule": {"bonded_neighbours_Å": {"Si73": "Ni71 2.25, Ni53 2.32, Ni49 2.38, Ni65 2.47, Si61 2.52, Mo81 2.54", "Si79": "Cl85 2.21, Ni68 2.26, Ni55 2.36, Ni49 2.38, Ni72 2.40, Si58 2.48", "Mo81": "Cl86 2.30, Cl83 2.41, Cl82 2.48, Cl85 2.65, Cl84 2.67, Si73 2.54", "Cl85": "Si79 2.21, Mo81 2.65"}, "bader_charges_e": {"Si73": 0.33, "Si79": 0.71, "Mo81": 1.38, "Cl85": -0.7, "sum over the atoms from the gas": -1.59}, "moments_muB": {"cell": 2.01, "Si73": -0.02, "Si79": 0.0, "Mo81": 1.64, "Cl85": 0.02}, "work_function_eV": 5.5, "dipole_e_Å": -0.34}}, "vibrations": {"method": "r²SCAN+rVV10, harmonic, with imaginary wavenumbers written as negative", "moving_atoms": "Cl5MoSi3", "zero_point_energy_less_the_reactants_eV": 0.04, "wavenumbers_per_cm": [394, 393, 381, 366, 336, 324, 306, 289, 274, 274, 262, 240, 236, 204, 186, 181, 175, 160, 157, 153, 141, 111, 98, 86, 82, 67, 52]}, "positions_Å": "Ni49 0.03 1.67 11.13; Ni53 2.59 1.11 11.32; Ni55 -2.52 1.12 11.28; Si58 1.00 -0.56 11.22; Si61 3.47 3.35 11.15; Ni65 2.44 5.00 12.60; Ni66 2.45 -1.43 12.81; Ni68 -2.61 -1.37 12.58; Ni69 4.90 4.21 12.73; Ni71 -0.10 4.23 12.61; Ni72 -0.09 -2.16 12.47; Si73 1.55 2.70 12.65; Si77 4.21 0.03 12.66; Si79 -0.90 0.10 12.66; Mo81 2.37 1.23 14.56; Cl82 4.79 0.71 14.68; Cl83 2.06 -1.12 15.01; Cl84 3.48 3.66 14.55; Cl85 -0.27 1.01 14.58; Cl86 2.11 1.74 16.78"}, "reactions": [{"sort": "scission of its Mo–Cl bond", "equation": "MoCl₅ → MoCl₄* + Cl*", "reacting_bonds": {"where_the_path's_search_began": "with the molecule's Mo brought to a Si atom bonded to four Ni and one Si, and its Cl to a Si atom bonded to four Ni and one Si", "bonds_to_break": ["Mo81–Cl83"], "pairs_that_the_search_drew_together": ["Mo81–Si73", "Cl83–Si77"]}, "outcome": "No barrier was found along this path. DFT followed it downhill to the reacted state. It starts 0.78 eV below the reactants apart, with the gas's nearest atom 3.9 Å from one of the surface's.", "values": [{"quantity": "reaction energy with all the products on the surface, from the reactants apart", "eV": {"r²SCAN+rVV10": -4.76, "optB88-vdW": -4.06, "rev-vdW-DF2": -3.97, "RPBE": -2.62}, "agreement": "The slab's 3 methods with dispersion agree on the sign, and span 0.79 eV, or 17% of r²SCAN+rVV10's value. RPBE, without dispersion, has the same sign as r²SCAN+rVV10."}], "states": [{"state": "the path's start", "is": "no minimum, but the point from which DFT's free relaxation began, as the potential's search placed it", "energy_eV": -0.78, "lengths_Å": {"Mo81–Cl83": 2.36, "Mo81–Si73": 4.51, "Cl83–Si77": 3.85}}, {"state": "the path's end", "is": "a minimum", "energy_eV": -4.77, "lengths_Å": {"Mo81–Cl83": 4.2, "Mo81–Si73": 2.41, "Cl83–Si77": 2.08}, "bonded_neighbours_Å": {"Si73": "Ni53 2.35, Ni49 2.35, Ni71 2.37, Ni65 2.61, Mo81 2.41, Si61 2.45", "Si77": "Cl83 2.08, Ni66 2.27, Ni53 2.39, Ni70 2.42, Ni51 2.43, Si60 2.47", "Mo81": "Cl85 2.28, Cl84 2.32, Cl86 2.39, Cl82 2.61, Si73 2.41", "Cl83": "Si77 2.08"}, "bader_charges_e": {"Si73": 0.2, "Si77": 0.88, "Mo81": 1.33, "Cl83": -0.77, "sum over the atoms from the gas": -1.75}, "moments_muB": {"cell": 2.07, "Si73": -0.01, "Si77": 0.0, "Mo81": 1.69, "Cl83": 0.0}, "work_function_eV": 5.36, "dipole_e_Å": -0.25, "other_bonds_since_the_reactants": "Ni65–Cl86, Ni71–Cl84 and Si79–Cl82 formed"}], "positions_Å": {"the path's end": "Ni49 0.02 1.64 11.13; Ni51 5.08 1.73 11.19; Ni53 2.57 1.09 11.26; Si60 6.02 -0.47 11.19; Si61 3.42 3.36 11.23; Ni65 2.46 5.11 12.78; Ni66 2.45 -1.40 12.60; Ni70 5.03 -2.17 12.44; Ni71 -0.11 4.39 12.90; Si73 1.51 2.69 12.62; Si77 4.16 0.08 12.72; Si79 -0.93 0.10 12.67; Mo81 1.12 2.89 14.99; Cl82 -0.49 0.85 14.69; Cl83 4.70 0.72 14.62; Cl84 -0.73 4.29 15.08; Cl85 2.05 1.67 16.68; Cl86 2.76 4.62 15.08"}}], "rates": {"about": "Rates are by transition-state theory, from each named method's energies on r²SCAN+rVV10's structures, with a value for each temperature. The spread is the range of the methods' logarithms. rev-vdW-DF2 and optB88-vdW are close kin, so their agreement shows little. Gases are ideal, with their translation, rigid rotation, symmetry number and spin. Calculated vibrations are r²SCAN+rVV10's harmonic ones, of the whole molecule and of the surface's light atoms that it engages. A small imaginary one counts as real, and any under 50 cm⁻¹ is raised to that. Every site is taken to cover 0.2 nm², to match the calculated one, to ignore its neighbours and to trap each molecule that strikes it while it's empty. Desorption follows from that by detailed balance. “At once” marks a constant over kT/h, about 10¹³ s⁻¹, where this theory fails and no spread is given. A reaction's rate is how fast an unreacted site is converted for good, if that were its only reaction. A product can fall back until its by-product leaves, or until a further step uses it up, which is assumed to take a second. Only the time that a site spends unreacted is counted, so a rate can exceed that step's. A reaction with no barrier, whose product lies below the bound molecule, is taken straight from the gas, with no wait as that molecule, so its rate is an upper limit. The rate includes the wait for a molecule, so it can't exceed the collisions, and methods that all reach that limit may still differ on the barrier. Tunnelling, other conformers and a weakly bound molecule's free gliding are left out, so the spread isn't the whole error. These are single steps on an ideal face, and not rates of growth.", "celsius": [150, 250, 350, 450], "gas_pressure_Pa": 10, "log10_collisions_with_a_site_per_second": [4.2, 4.1, 4.1, 4.1], "the_whole_molecule": {"vibrations": "calculated", "entropy_of_adsorption_J_per_mol_K_at_250_C_and_1_bar": -210, "desorption": {"log10_prefactor_per_second_at_250_C": 18.9, "arrhenius_activation_energy_eV_at_250_C": {"r²SCAN+rVV10": 4.47, "rev-vdW-DF2": 3.72, "optB88-vdW": 3.74}, "log10_rate_constant_per_second": {"r²SCAN+rVV10": [-34.3, -24.1, -17.2, -12.3], "rev-vdW-DF2": [-25.4, -16.9, -11.2, -7.1], "optB88-vdW": [-25.6, -17.1, -11.3, -7.2], "spread": [8.9, 7.2, 6.0, 5.2]}}, "log10_share_of_sites_taken_if_it_did_not_react": {"r²SCAN+rVV10": [0.0, 0.0, 0.0, 0.0], "rev-vdW-DF2": [0.0, 0.0, 0.0, 0.0], "optB88-vdW": [0.0, 0.0, 0.0, 0.0], "spread": [0.0, 0.0, 0.0, 0.0]}}, "reactions": [{"equation": "MoCl₅ → MoCl₄* + Cl*", "note": "No barrier was found on the path to its product, so its rate is an upper limit.", "vibrations": "calculated", "log10_chance_that_a_colliding_molecule_reacts_before_it_leaves": {"r²SCAN+rVV10": [0.0, 0.0, 0.0, 0.0], "rev-vdW-DF2": [0.0, 0.0, 0.0, 0.0], "optB88-vdW": [0.0, 0.0, 0.0, 0.0], "spread": [0.0, 0.0, 0.0, 0.0]}, "log10_rate_per_site_per_second": {"r²SCAN+rVV10": [4.2, 4.1, 4.1, 4.1], "rev-vdW-DF2": [4.2, 4.1, 4.1, 4.1], "optB88-vdW": [4.2, 4.1, 4.1, 4.1], "spread": [0.0, 0.0, 0.0, 0.0]}}]}, "notes_on_the_results": {"doubts": ["This five-layer slab takes a (1×2) distortion of up to 0.5 Å, which is calculated and not a measured one, and an adsorbate can change it."]}, "run_times": ["placing of the adsorbate's starts, by geometry alone: 3 s on 4 vCPUs (AMD EPYC).", "relaxations with a learned potential, and not DFT, 2 runs (86 atoms): 2 to 25 s each on one shared H100.", "anneals by molecular dynamics, and relaxations with a learned potential, and not DFT, 2 runs (86 atoms): 48 to 62 s each on one shared H100.", "search for poses with the learned potential PET-MAD-S 1.6.0 and D3 (86 atoms): 535 s on 16 vCPUs (Intel Xeon).", "r²SCAN+rVV10 relaxation, with the learned potential PET-MAD choosing the steps, 7 runs (80 to 86 atoms): 85 to 2,465 s each on 16 vCPUs (AMD EPYC, Intel Xeon).", "r²SCAN+rVV10 single point, with a search for lower electronic states, 4 runs (80 to 86 atoms): 424 to 1,072 s each on 16 vCPUs (AMD EPYC, Intel Xeon).", "r²SCAN+rVV10 relaxation of a molecule in the DFT code, with the learned potential PET-MAD choosing the steps (6 atoms): 102 s on 8 vCPUs (AMD EPYC).", "r²SCAN+rVV10 single point of a molecule in the DFT code, with a search for lower electronic states (6 atoms): 49 s on 8 vCPUs (AMD EPYC).", "search for the step's paths with the learned potential PET-MAD and D3(BJ) (86 atoms): 5,402 s on 16 vCPUs (AMD EPYC).", "r²SCAN+rVV10 search for saddles and their ends in the DFT code, with the learned potential PET-MAD choosing the steps (86 atoms): 8,162 s on 32 vCPUs (AMD EPYC).", "rev-vdW-DF2 single point of a molecule in the DFT code, with a search for lower electronic states (6 atoms): 35 s on 8 vCPUs (AMD EPYC).", "optB88-vdW single point of a molecule in the DFT code, with a search for lower electronic states (6 atoms): 52 s on 8 vCPUs (AMD EPYC).", "RPBE single point of a molecule in the DFT code, with a search for lower electronic states (6 atoms): 34 s on 8 vCPUs (Intel Xeon).", "rev-vdW-DF2 single point, with a search for lower electronic states, 3 runs (80 to 86 atoms): 472 to 807 s each on 16 vCPUs (Intel Xeon).", "optB88-vdW single point, with a search for lower electronic states, 3 runs (80 to 86 atoms): 207 to 285 s each on 16 vCPUs (AMD EPYC).", "RPBE single point, with a search for lower electronic states, 3 runs (80 to 86 atoms): 602 to 800 s each on 16 vCPUs (Intel Xeon).", "r²SCAN+rVV10 force constants by finite differences in the DFT code, 3 runs (80 to 86 atoms): 1,525 to 10,464 s each on 16 vCPUs (Intel Xeon).", "r²SCAN+rVV10 force constants by finite differences in the DFT code (6 atoms): 429 s on 8 vCPUs (AMD EPYC)."]}